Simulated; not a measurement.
{"subject": "Diffusion of one Co adatom on bare InP(110)", "series": ["Adatoms on bare InP(110), in which the adatom changes", "Co adatoms on bare faces of compounds and semiconductors, in which the substrate changes"], "substrate": "The cell has In₃₀P₃₀ and one adatom, in 12.49 × 11.77 Å at 90°, and is 24.3 Å high. The slab was cut from the bulk crystal, with 5 atomic layers and a bare, relaxed back. The lowest 2 are held. Its lattice constants are r²SCAN+rVV10's. The clean slab was relaxed in each semilocal method, also from one random shake, which found nothing lower by over 0.02 eV.", "method": {"r²SCAN+rVV10": "Plane-wave PAW in the DFT code, with a cutoff of 510 eV (the middle of a smooth one), 2 × 2 k-points shifted off Γ, Gaussian smearing of 0.01 eV extrapolated to zero, and a dipole correction. Spin is collinear, with a free moment. Each site and saddle is converged to 0.03 eV/Å on DFT's own forces, and each saddle's DFT curvature along its path is negative or nearly zero, unless a doubt says otherwise. Forces had an SCF tolerance of 1e-6 eV an atom, which is looser than the default. Each energy had the default, and the program's search for lower electronic states.", "rev-vdW-DF2": "Converged in the same way in the same cell, with a cutoff of 420 eV. r²SCAN+rVV10's points didn't give its barriers, so it had a search of its own, from those paths.", "PBEsol": "Converged in the same way in the same cell, with a cutoff of 420 eV. r²SCAN+rVV10's points didn't give its barriers, so it had a search of its own, from those paths.", "HSE06+D3(BJ)": "Single points on r²SCAN+rVV10's structures, at 420 eV, with the search for lower electronic states. D3 has its published weights, under which its coefficients can jump along a path, so the barriers are HSE06's without it. Only each route's highest saddle was repeated.", "search": "The learned potential PET-OMat-S v1.0.0, corrected to this case's 115 r²SCAN+rVV10 points, proposed the structures. From 17 unlike places it found 5 sites and traced 9 paths between sites. Exchange with the surface's atoms isn't covered. Every energy here is DFT's, but which sites a saddle joins, and the stability of each point in other directions, rest on that corrected potential. Further rounds let routes stop at minima beneath the surface that lie above the lowest site, but DFT converged no lower route, so the sites and routes are the earlier rounds'.", "left_out": "The energies have no zero-point or thermal part, and no spin–orbit coupling. The cell is neutral, and the surface has no defects but those named."}, "known_errors": ["Against 87 measured barriers on flat faces, mostly of metals, r²SCAN+rVV10's median error is 26% (0.08 eV), more often too high than too low, which misses our mark of 20%. Between cases that share an adatom or a substrate and differ by over 0.1 eV, it has the right order in 169 of 186 pairs, with a mean error of 47% of the mean difference. The measurements have errors too, and those of different laboratories sometimes differ severalfold. Only 9 of them aren't on metals (Ge(001), Si(001), TiO2(110), graphene), and there the median error is 31% (0.09 eV), or 26% in PBEsol.", "Against 26 measured adsorption energies of metal atoms, nearly all on metals, r²SCAN+rVV10's median error is 26% (0.53 eV; always guessing the measured median gives 15%), and it binds too strongly in 21. That misses our mark of 10%.", "A harder search from other starts, begun on another potential, was made for 19 random cases of this sort (4 slower ones, on the less symmetric faces above all, had not ended, and may do worse). It changed 1 of 18 barriers by over 0.03 eV (+0.12 eV), and 3 more had a value in only one of the searches. Rearranged structures are only met by chance, and it met one over 0.1 eV below the usual search's lowest in 4 of those cases. In one its lowest site was 0.1 eV (3%) lower.", "Thicker or wider slabs of this sort weren't tried with an adatom."], "meanings": "An adsorption energy is from the clean slab and the free atom, and is negative where the atom binds. A barrier for hopping is the highest saddle on the lowest route that was found from the adatom's lowest site to a copy of it, less that site's energy. A structure counts as rearranged, and not as a site, if an atom of the slab has left its place, or if the adatom lies over 2 Å below where it would touch the slab from above (by covalent radii).", "doubts": ["Some of these results are doubtful; see the notes after them."], "energies_eV": {"barrier for hopping, in the easiest direction": {"r²SCAN+rVV10": 0.323, "rev-vdW-DF2": 0.226, "PBEsol": 0.318, "HSE06": 0.185}, "barrier for hopping, in any other direction": {"r²SCAN+rVV10": 1.076, "HSE06": 0.641}, "adsorption energy": {"r²SCAN+rVV10": -2.92, "rev-vdW-DF2": -3.102, "PBEsol": -3.782, "HSE06+D3(BJ)": -2.125}, "adsorption energy in the rearranged structure": {"r²SCAN+rVV10": -3.543}}, "not_found": ["rev-vdW-DF2 has no barrier for hopping in any other direction, as its search found no stable site or no path for that.", "PBEsol has no barrier for hopping in any other direction, as the paths that were tried lead down into a rearranged structure."], "agreement_between_methods": ["They agree on the sign of each energy that more than one of them gives."], "routes_in_r²SCAN+rVV10": {"barrier for hopping, in the easiest direction": "The route runs along the [1-10] chains. On the corrected potential the route has 4 moves, of 0.5, 2.1, 0.4 and 2.1 Å, and advances by (-4.2, 0.0) Å.", "barrier for hopping, in any other direction": "The route runs across the [1-10] chains. On the corrected potential the route has 4 moves, of 0.7, 1.6, 3.7 and 2.1 Å, and advances by (0.0, -5.9) Å."}, "sites_and_saddles_in_r²SCAN+rVV10": {"lowest site": {"nearest_neighbours_A": "2 P at 2.27, 1 In at 2.61, 1 In at 2.69, 1 P at 2.90, 1 In at 2.98, 1 In at 3.13", "height_over_the_clean_slab's_outermost_atom_A": -0.52, "most_displaced_atom_of_the_slab": "In, by 0.50 Å", "adatom's_Bader_charge_e": 0.25, "adatom's_Hirshfeld_moment_muB": 1.47, "cell's_moment_muB": 1.0, "highest_filled_and_lowest_empty_level_at_the_sampled_k_points_from_the_vacuum_eV": {"r²SCAN+rVV10": [-4.82, -3.97], "HSE06+D3(BJ)": [-4.86, -3.72]}, "atoms_around_the_adatom_A": "Co 0.00 0.00 0.00; P -0.42 1.08 -1.95; P 1.56 -1.58 0.52; In 1.76 -0.34 -1.90; In -0.39 2.65 0.19; P -2.42 -1.52 0.48; In -0.46 -2.94 -0.14; In -2.51 -0.35 -1.83"}, "saddle of the hop in the easiest direction": {"energy_over_the_lowest_site_eV": 0.323, "nearest_neighbours_A": "1 P at 2.31, 1 P at 2.39, 1 In at 2.57, 1 In at 2.62", "height_over_the_clean_slab's_outermost_atom_A": -0.43, "most_displaced_atom_of_the_slab": "In, by 0.55 Å", "adatom's_Bader_charge_e": 0.32, "adatom's_Hirshfeld_moment_muB": 1.64, "cell's_moment_muB": 1.0, "highest_filled_and_lowest_empty_level_at_the_sampled_k_points_from_the_vacuum_eV": {"r²SCAN+rVV10": [-4.55, -3.94], "HSE06+D3(BJ)": [-4.61, -3.7]}, "adatom's_rough_share_of_the_motion_along_the_path": 0.87, "atoms_around_the_adatom_A": "Co 0.00 0.00 0.00; P -0.51 -2.23 0.31; P 1.45 0.37 -1.86; In -0.59 -1.20 -2.19; In 1.59 2.06 0.28; P -2.62 0.35 -1.89; In -2.56 2.22 -0.17; P -0.53 3.52 0.48; In 1.58 -3.56 -0.21; In 3.54 -1.08 -1.80"}, "saddle of the hop in another direction": {"energy_over_the_lowest_site_eV": 1.076, "nearest_neighbours_A": "1 P at 2.18, 1 In at 2.49", "height_over_the_clean_slab's_outermost_atom_A": 1.53, "most_displaced_atom_of_the_slab": "In, by 0.54 Å", "adatom's_Bader_charge_e": 0.25, "adatom's_Hirshfeld_moment_muB": 2.4, "cell's_moment_muB": 3.0, "highest_filled_and_lowest_empty_level_at_the_sampled_k_points_from_the_vacuum_eV": {"r²SCAN+rVV10": [-4.38, -3.62], "HSE06+D3(BJ)": [-4.35, -3.36]}, "adatom's_rough_share_of_the_motion_along_the_path": 0.8, "atoms_around_the_adatom_A": "Co 0.00 0.00 0.00; P -1.38 0.36 -1.65; In 0.82 -1.28 -1.98; P 2.70 0.40 -1.54; In -3.55 -0.81 -2.13; In -1.36 1.75 -3.81"}, "other site 1": {"energy_over_the_lowest_site_eV": 0.019, "nearest_neighbours_A": "1 P at 2.25, 1 P at 2.31, 1 P at 2.32, 2 In at 2.59, 1 In at 2.67", "height_over_the_clean_slab's_outermost_atom_A": -0.81, "most_displaced_atom_of_the_slab": "In, by 0.33 Å", "adatom's_Bader_charge_e": 0.14, "adatom's_Hirshfeld_moment_muB": 1.14, "cell's_moment_muB": 1.0, "highest_filled_and_lowest_empty_level_at_the_sampled_k_points_from_the_vacuum_eV": {"r²SCAN+rVV10": [-4.58, -3.92]}, "atoms_around_the_adatom_A": "Co 0.00 0.00 0.00; P 0.00 1.74 -1.43; P -1.84 -1.07 0.90; P 1.85 -1.07 0.90; In -2.09 0.16 -1.53; In 2.09 0.16 -1.53; In 0.00 -2.66 0.23; In 0.00 3.64 0.22"}, "rearranged structure": {"energy_over_the_lowest_site_eV": -0.623, "nearest_neighbours_A": "1 P at 2.28, 2 P at 2.29, 1 In at 2.75", "height_over_the_clean_slab's_outermost_atom_A": -0.62, "most_displaced_atom_of_the_slab": "In, by 2.93 Å, with its neighbours 1 Co at 2.75, 2 P at 2.99 Å", "adatom's_Bader_charge_e": 0.49, "adatom's_Hirshfeld_moment_muB": 2.18, "cell's_moment_muB": 3.0, "highest_filled_and_lowest_empty_level_at_the_sampled_k_points_from_the_vacuum_eV": {"r²SCAN+rVV10": [-4.89, -3.91]}, "atoms_around_the_adatom_A": "Co 0.00 0.00 0.00; P 0.01 -1.59 -1.64; P 1.88 1.17 0.55; P -1.88 1.18 0.56; In 0.01 -2.38 1.38; In -2.06 2.59 -1.53; In 2.07 2.59 -1.53; In 0.01 -0.17 -3.77; In -2.04 -3.11 -1.71; In 2.05 -3.12 -1.72; In -4.11 0.20 0.02; In 4.12 0.20 0.02"}}, "in_the_other_searches": {"rev-vdW-DF2": {"lowest site": {"nearest_neighbours_A": "2 P at 2.32, 1 P at 2.34, 1 In at 2.48, 2 In at 2.78", "size_of_the_adatom's_moment_muB": 0.91}, "saddle of the easiest hop": {"nearest_neighbours_A": "1 P at 2.23, 1 P at 2.24, 1 In at 2.59, 1 In at 2.60", "size_of_the_adatom's_moment_muB": 1.04}}, "PBEsol": {"lowest site": {"nearest_neighbours_A": "2 P at 2.29, 1 P at 2.33, 1 In at 2.45, 2 In at 2.79", "size_of_the_adatom's_moment_muB": 0.87}, "saddle of the easiest hop": {"nearest_neighbours_A": "1 P at 2.18, 1 P at 2.21, 1 In at 2.53, 1 In at 2.61", "size_of_the_adatom's_moment_muB": 0.98}}}, "clean_surface": {"band_edges_on_a_Γ_centred_2x2_mesh_from_the_vacuum_eV": {"r²SCAN+rVV10": [-5.41, -4.07], "HSE06+D3(BJ)": [-5.6, -3.91]}, "the_same_at_the_k_points_of_the_adatom's_runs,_which_can_miss_the_edges": {"r²SCAN+rVV10": [-5.66, -3.79], "HSE06+D3(BJ)": [-5.86, -3.61]}}, "free_atom": {"moment_muB": {"r²SCAN+rVV10": 3.0, "rev-vdW-DF2": 3.0, "PBEsol": 3.0, "HSE06+D3(BJ)": 3.0}}, "notes_on_the_results": {"doubts": ["In r²SCAN+rVV10 another search's lowest site relaxed into a rearranged structure, 0.04 eV under its own. So its barriers are those of a metastable adatom.", "The search met a structure in which the atom has gone beneath the surface, or displaced or reacted with its atoms, and which is 0.62 eV lower in r²SCAN+rVV10, 0.95 eV lower in rev-vdW-DF2 and 0.70 eV lower in PBEsol. So any barriers are those of a metastable adatom, and the barrier to that structure, which wasn't calculated, may be lower.", "In PBEsol a path between sites that is lower than the hop leads down into a rearranged structure, on the corrected potential. It wasn't counted as a hop, so the atom may well sink or react before it hops, and no rates are given.", "At the lowest site the atom lies within the top layers, with six or more of their atoms around it, so it is no ordinary adatom.", "For the lowest site, the program warned in HSE06+D3(BJ) that D3's coefficients switch near this geometry, which affects the adsorption energy.", "In r²SCAN+rVV10 and HSE06+D3(BJ) the spin differs between a site and its saddle. The barrier assumes that it changes freely, and a crossing of the two states elsewhere on the path could lie higher."]}, "run_times": ["r²SCAN+rVV10 relaxation of a clean slab (60 atoms): 77 s on 16 vCPUs (AMD EPYC).", "search for sites and paths on the learned potential PET-OMat-S v1.0.0 (61 atoms): 160 s on 8 vCPUs (AMD EPYC).", "r²SCAN+rVV10 single points that steer the search in the DFT code, 17 runs (61 atoms): 251 to 1,214 s each on 16 vCPUs (AMD EPYC 9755, Intel Xeon, Intel Xeon 6975P-C).", "search for sites and paths on the learned potential PET-OMat-S v1.0.0, corrected to the DFT points so far, 17 runs (61 atoms): 177 to 683 s each on 8 vCPUs (AMD EPYC, Intel Xeon).", "r²SCAN+rVV10 points that settle a minimum, and its search for lower states, in the DFT code, 7 runs (61 atoms): 453 to 2,126 s each on 16 vCPUs (AMD EPYC, Intel Xeon).", "r²SCAN+rVV10 points that settle a saddle, and its search for lower states, in the DFT code, 6 runs (61 atoms): 660 to 24,043 s each on 16 vCPUs (Intel Xeon, Intel Xeon 6975P-C).", "r²SCAN+rVV10 single point of a clean slab, with the search for lower states, in the DFT code (60 atoms): 174 s on 16 vCPUs (Intel Xeon).", "r²SCAN+rVV10 states of a free atom in the DFT code (1 atoms): 152 s on 8 vCPUs (AMD EPYC).", "r²SCAN+rVV10 single point of a clean slab, for its band edges, in the DFT code (60 atoms): 9 s on one H200.", "r²SCAN+rVV10 single points for the adatom's vibrations in the DFT code, 3 runs (61 atoms): 673 to 1,185 s each on 16 vCPUs (AMD EPYC, Intel Xeon).", "rev-vdW-DF2 relaxation of a clean slab, 2 runs (60 atoms): 17 to 62 s each on 16 vCPUs (AMD EPYC).", "rev-vdW-DF2 single point of a clean slab, with the search for lower states, in the DFT code (60 atoms): 73 s on 16 vCPUs (AMD EPYC).", "rev-vdW-DF2 states of a free atom in the DFT code (1 atoms): 109 s on 8 vCPUs (AMD EPYC).", "rev-vdW-DF2 points that settle a minimum, and its search for lower states, in the DFT code, 4 runs (61 atoms): 253 to 604 s each on 16 vCPUs (AMD EPYC, Intel Xeon).", "rev-vdW-DF2 points that settle a saddle, and its search for lower states, in the DFT code, 3 runs (61 atoms): 312 to 469 s each on 16 vCPUs (AMD EPYC).", "rev-vdW-DF2 single points that steer the search in the DFT code, 4 runs (61 atoms): 49 to 313 s each on 16 vCPUs (AMD EPYC, Intel Xeon).", "PBEsol relaxation of a clean slab, 2 runs (60 atoms): 11 to 44 s each on 16 vCPUs (AMD EPYC).", "PBEsol single point of a clean slab, with the search for lower states, in the DFT code (60 atoms): 38 s on 16 vCPUs (AMD EPYC).", "PBEsol states of a free atom in the DFT code (1 atoms): 26 s on 8 vCPUs (AMD EPYC).", "PBEsol points that settle a minimum, and its search for lower states, in the DFT code, 4 runs (61 atoms): 198 to 419 s each on 16 vCPUs (AMD EPYC, Intel Xeon).", "PBEsol points that settle a saddle, and its search for lower states, in the DFT code, 3 runs (61 atoms): 307 to 527 s each on 16 vCPUs (AMD EPYC, Intel Xeon).", "PBEsol single points that steer the search in the DFT code, 7 runs (61 atoms): 99 to 570 s each on 16 vCPUs (AMD EPYC, Intel Xeon).", "HSE06+D3(BJ) single point of a clean slab, with the search for lower states, in the DFT code (60 atoms): 29 s on one H200.", "HSE06+D3(BJ) states of a free atom in the DFT code (1 atoms): 49 s on 8 vCPUs (AMD EPYC).", "HSE06+D3(BJ) single point of a clean slab, for its band edges, in the DFT code (60 atoms): 9 s on one H200.", "HSE06+D3(BJ) single points, with the search for lower states, in the DFT code (61 atoms): 221 s on one H100.", "r²SCAN+rVV10 points that settle a minimum, and its search for lower states, in the DFT code (61 atoms): 100 s on one H100."]}